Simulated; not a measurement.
{"formula": "Zn3Al2Te6", "space_group": "R3", "property": "lattice thermal conductivity", "of": {"temperature_K": 600}, "method": {"name": "the phonons' Boltzmann equation with three-phonon, four-phonon and isotope scattering, and wave-like tunnelling between branches, on forces from r²SCAN+rVV10", "program": "The DFT code, phono3py 4.13 and FourPhonon 1.3, with our own scripts for the force constants", "known_error": "In our test of r²SCAN near 300 K on 44 crystals that are bonded in three dimensions, it lay typically 13% above single crystals' measured values and 50% above polycrystals', and one in ten was off by a factor of 2."}, "notes": ["The crystal is taken as perfectly ordered, and any mixing of its elements on one kind of site, as in a solid solution, would usually lower the conductivity, and greatly if their masses differ widely.", "The conductivity is a mean over directions, for the perfect lattice as it is at 0 K, whether or not that survives to this temperature.", "The force constants were fitted to the forces in 128 randomly displaced supercells, with Born charges found by perturbation theory with r²SCAN.", "The strongest bonds set the cubic forces' share, which says little of a loosely held atom.", "The carriers' medians are weighted by the heat that each mode carries, and that of the free path needn't be the product of the other two. These medians follow whichever modes still carry the heat, so more scattering can raise them.", "Branches are counted from the lowest at each wavevector.", "The phonons' mesh has 729 wavevectors, and a listed mode's share of the heat is that of all its equivalent wavevectors together. The modes nearest Γ also stand for the longer waves that the mesh misses, so their shares, and those of the lowest frequencies, depend on the mesh. The four-phonon rates are sampled at random, so the lifetime and share of a mode that is scattered mostly that way can be far off.", "Tunnelling between branches is in the conductivity, and is left out of the shares of the heat and of the medians.", "An element's sites are numbered in the order in which the structure lists them.", "Wavevectors q are in the reciprocal axes of the conventional cell.", "The values leave out spin–orbit coupling.", "The remaining notes are on the crystal's structure and ground state.", "The gap in r²SCAN+rVV10 is typically 20 to 30% too narrow, by our tests.", "With spin–orbit coupling a gap in r²SCAN+rVV10 is usually too narrow, so it needn't be nearer the real one than the gap without."], "values": {"conductivity_W_per_m_K": 2.2, "conductivity_by_axis_W_per_m_K": {"a": 2.2, "b": 2.2, "c": 2.3}, "isotopically_pure_conductivity_W_per_m_K": 2.3, "conductivity_in_100_nm_grains_W_per_m_K": 1.4, "conductivity_by_axis_within_one_100_nm_grain_W_per_m_K": {"a": 1.4, "b": 1.4, "c": 1.4}, "frequency_below_which_heat_is_carried_in_100_nm_grains_cm-1": {"50%": 38, "90%": 75}, "percent_of_heat_by_the_lowest_three_branches_in_100_nm_grains": 73, "lattice_thermal_diffusivity_mm2_per_s": 1.6, "isochoric_heat_capacity_MJ_per_m3_K": 1.37, "heat_carriers": {"median_free_path_nm": 61, "median_speed_km_per_s": 1.8, "median_lifetime_ps": 30, "percent_of_heat_capacity_that_carries_half_the_heat": 0.65}, "frequency_below_which_heat_is_carried_cm-1": {"50%": 28, "90%": 64}, "percent_of_heat_by_frequency_cm-1": {"0 to 20": 25, "20 to 30": 31, "30 to 40": 18, "40 to 50": 11, "50 to 60": 3, "60 to 70": 3, "70 to 80": 3, "80 to 90": 2, "over 90": 3}, "percent_of_heat_by_branch": {"1": 32, "2": 30, "3": 21, "4": 3, "5": 1, "6": 1, "7 to 33": 11}, "modes_that_carry_the_most_heat": [{"branch": 1, "at": "q = (1/9, 0, 0)", "equivalent_wavevectors": 6, "frequency_cm-1": 11, "speed_km_per_s": 2.0, "lifetime_ps": 140, "percent_of_heat": 5.2}, {"branch": 3, "at": "q = (1/9, 0, 0)", "equivalent_wavevectors": 6, "frequency_cm-1": 20, "speed_km_per_s": 3.4, "lifetime_ps": 50, "percent_of_heat": 5.2}, {"branch": 2, "at": "q = (1/9, 0, 0)", "equivalent_wavevectors": 6, "frequency_cm-1": 12, "speed_km_per_s": 1.9, "lifetime_ps": 150, "percent_of_heat": 5.0}, {"branch": 3, "at": "q = (1/9, 0, 1/3)", "equivalent_wavevectors": 6, "frequency_cm-1": 28, "speed_km_per_s": 3.4, "lifetime_ps": 38, "percent_of_heat": 3.3}, {"branch": 3, "at": "q = (0, 1/9, 1/3)", "equivalent_wavevectors": 6, "frequency_cm-1": 28, "speed_km_per_s": 3.4, "lifetime_ps": 35, "percent_of_heat": 3.1}, {"branch": 1, "at": "q = (1/9, 0, 1/3)", "equivalent_wavevectors": 6, "frequency_cm-1": 15, "speed_km_per_s": 1.9, "lifetime_ps": 86, "percent_of_heat": 2.5}, {"branch": 1, "at": "q = (0, 1/9, 1/3)", "equivalent_wavevectors": 6, "frequency_cm-1": 15, "speed_km_per_s": 1.9, "lifetime_ps": 79, "percent_of_heat": 2.2}, {"branch": 3, "at": "q = (0, 0, 1/3)", "equivalent_wavevectors": 2, "frequency_cm-1": 22, "speed_km_per_s": 4.1, "lifetime_ps": 42, "percent_of_heat": 2.1}], "heat_capacity_weighted_anharmonic_linewidth_percent_of_frequency": 3.2, "that_linewidth_without_four_phonon_scattering_percent": 1.8, "cubic_forces_at_classical_thermal_displacements_percent_of_harmonic": 28, "four_phonon_percent_of_heat_carrying_phonons_scattering": 16, "tunnelling_percent_of_conductivity": 5}, "structure": {"cell": {"a": 7.369, "c": 20.896}, "sites": [["Zn", "9b", 0.0055, 0.3155, 0], ["Al", "3a", 0, 0, 0.1639], ["Al", "3a", 0, 0, 0.4994], ["Te", "3a", 0, 0, 0.2908], ["Te", "3a", 0, 0, 0.6264], ["Te", "3a", 0, 0, 0.9464], ["Te", "9b", 0.0126, 0.3449, 0.4595]], "relaxed_in": "r²SCAN+rVV10", "starting_structure": "a calculated one, made by putting other elements into a structure from the Materials Project or the Crystallography Open Database and relaxing it with the learned potential PET-OMat"}, "ground_state": {"method": "r²SCAN+rVV10", "program": "dft", "energy_above_hull_meV_per_atom": 19, "magnetic_order": "none"}, "notes_on_the_results": {"notes": ["The conductivity would be 20% higher without four-phonon scattering, and 1% lower in the relaxation-time approximation.", "Our own correction for the longest sound waves, which phono3py's mesh samples poorly, gives 14% of the conductivity.", "The grains' walls are taken to scatter every phonon. The conductivity in grains includes 0.12 W/(m K) of tunnelling, which was calculated again with the walls' scattering added to the modes' widths. The values by axis within one grain include tunnelling.", "Tunnelling isn't calculated again for the mean values without four-phonon scattering and with one isotope of each element, but is held at 0.12 W/(m K).", "By the fitted force constants, the lowest optical mode at Γ is 44 cm⁻¹, moving the atoms mostly perpendicular to c, with 76% of its kinetic energy on Te (50% on Te4 and 14% on Te3) and 18% on Zn; and the lowest mode of the waves that double the cell, at q = (0, 0, 3/2), is 34 cm⁻¹, moving the atoms mostly perpendicular to c, with 65% of its kinetic energy on Te (23% on Te3 and 20% on Te2) and 35% on Zn. Under 40 cm⁻¹ the fit can be off by tens of cm⁻¹, and can hide a weak instability. A mode can be low because its atoms are heavy, so these shares needn't show which atom is held most loosely.", "A separate calculation of its harmonic spectrum, by frozen waves, found no imaginary mode at its own wavevectors."]}, "run_times": {"this_property": ["Drawing of randomly displaced supercells: 2 s on 4 vCPUs (Intel Xeon).", "r²SCAN+rVV10 single point, 132 runs: from 7 s (33 atoms, 6 k-points) to 29 s (55 atoms, 9 k-points) on 16 vCPUs (AMD EPYC), summing to 32 min.", "r²SCAN DFPT permittivity and Born charges with their ground state (11 atoms, 4×4×4 k-mesh, further k-points of its own for the field's response): 49 s on 16 vCPUs (AMD EPYC).", "phono3py and FourPhonon, phonon Boltzmann transport with three-phonon scattering and randomly sampled four-phonon processes, after a fit of force constants to given forces (11 atoms, 729 three-phonon q-points): 3.6 min on 16 vCPUs (AMD EPYC).", "Together these used 9.6 vCPU-hours."]}}